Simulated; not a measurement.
{"material": "GaN with Be on 8.33% of the cation sites and Sn on 8.33% of the cation sites, stress-free", "wanted": "its permittivity, stiffness and piezoelectric constants", "series": ["GaN with 4 Be on cation sites and 4 X on cation sites, in a cell of 48 formula units, stress-free: the element X changes", "GaN with n Be on cation sites and n Sn on cation sites, in a cell of 48 formula units, stress-free: the number n changes", "GaN with 4 X on cation sites and 4 Sn on cation sites, in a cell of 48 formula units, stress-free: the element X changes"], "method": "Plane-wave PAW DFT in our DFT code, at 0 K, in a neutral periodic cell of 48 formula units, Ga40Be4Sn4N48, with a smooth cutoff centred at 570 eV (510 in HSE06). Structures were searched with the learned potential PET-MAD, and relaxed on the forces of r²SCAN+rVV10. The cations are in one fixed quasi-random arrangement. The cell's a and c are relaxed, and it keeps its hexagonal shape. Values in r²SCAN, PBEsol, LDA and HSE06 are each relaxed again in that functional, on its own lattice. Gaps are between the last filled and the first empty level on four k-points that include Γ, after a search for lower electronic states. Optical permittivities and Born charges are by perturbation theory, on k-points that our DFT code refines. The ions' harmonic response, the stiffness and the Berry phases are by finite differences on a shifted 2×2×2 k-mesh, and in HSE06 on those four points.", "definitions": "Permittivities are relative and at fixed strain, stiffnesses are at fixed field, and piezoelectric constants are the proper ones. All are those of one domain, with no part from moving walls, hopping defects or a change of phase. Axis 3 is c, from a cation to the anion that it bonds along c, and the tensors are averaged about it. d33f = e33/C33 and e31f = e31 − e33·C13/C33 are a clamped film's, kt² = e33²/(e33² + ε₀·ε33·C33), and the sound speed is the longitudinal one at open circuit. The effective polar frequency is that at which one vibration with all the Born charges' strength would give the ions' part of the permittivity. The shifts are means along axis 3, for a field or a strain along it, and linearity is tested only there. Coordinations are Hoppe's effective ones.", "known_errors": ["Mean errors of r²SCAN+rVV10 against measurements at room temperature, with marks that were set beforehand: undoped wurtzites' stiffness, 5% on 15 values (mark 10%); undoped wurtzites' piezoelectric constants, 17% on 6 values (mark 20%); undoped wurtzites' static permittivity, 8% on 5 values (mark 15%); d33 in wurtzite alloys other than AlScN, 57% on 4 values (mark 30%), which misses; their gain in d33, 37% on 6 changes with doping (mark 50%); wurtzites' optical permittivity, 12% on 11 values (mark 10%) and 37% on 5 changes with doping (mark 50%), which misses.", "For GaN alone, the sizes were off by these amounts: static permittivity +0 to +1% (2 values); stiffness −2 to +5% (5 values); optical permittivity +1% (1 value).", "Most alloys' measured values are films' or resonators', and laboratories differ by up to about half, so that error may not all be the method's. Strained films, GaN's piezoelectric constants and hosts other than AlN, GaN and ZnO weren't checked against measurements.", "Against denser k-meshes, in three alloys, the semilocal permittivities, stiffnesses and e33 moved by 0.2% at most, and the shears' e by under 2%.", "In 8 polar cells VASP, along our DFT code's patterns of shifts, differed on average by 12.6% in the ions' part of ε33, 1.2% in e33 and 0.3% in C33.", "In 12 nitride alloys, the standard deviation between two or three quasi-random arrangements was 0 to 8% in e33, 1 to 12% in d33f and 0 to 5% in ε33."], "phases": {"wurtzite": {"static_permittivity_33": {"r²SCAN+rVV10": 11.36, "r²SCAN": 11.46, "PBEsol": 12.11, "LDA": 11.59, "HSE06": 11.04}, "static_permittivity_11": {"r²SCAN+rVV10": 10.13, "r²SCAN": 10.2, "PBEsol": 10.76, "LDA": 10.34, "HSE06": 9.81}, "optical_permittivity_33": {"r²SCAN+rVV10": 5.79, "r²SCAN": 5.78, "PBEsol": 6.38, "LDA": 6.16, "HSE06": 5.4}, "optical_permittivity_11": {"r²SCAN+rVV10": 5.56, "r²SCAN": 5.55, "PBEsol": 6.1, "LDA": 5.89, "HSE06": 5.21}, "e33_C_per_m2": {"r²SCAN+rVV10": 0.82, "r²SCAN": 0.74, "PBEsol": 0.78, "LDA": 0.85, "HSE06": 0.78}, "e31_C_per_m2": {"r²SCAN+rVV10": -0.45, "r²SCAN": -0.41, "PBEsol": -0.44, "LDA": -0.48, "HSE06": -0.42}, "e15_C_per_m2": {"r²SCAN+rVV10": -0.3, "r²SCAN": -0.27, "PBEsol": -0.29, "LDA": -0.32, "HSE06": -0.28}, "d33_pm_per_V": {"r²SCAN+rVV10": 2.9, "r²SCAN": 2.7, "PBEsol": 3.0, "LDA": 3.1, "HSE06": 2.8}, "d31_pm_per_V": {"r²SCAN+rVV10": -1.5, "r²SCAN": -1.4, "PBEsol": -1.6, "LDA": -1.6, "HSE06": -1.4}, "d15_pm_per_V": {"r²SCAN+rVV10": -3.2, "r²SCAN": -2.9, "PBEsol": -3.3, "LDA": -3.5, "HSE06": -2.9}, "d33f_pm_per_V": {"r²SCAN+rVV10": 2.15, "r²SCAN": 1.98, "PBEsol": 2.17, "LDA": 2.22, "HSE06": 2.07}, "e31f_C_per_m2": {"r²SCAN+rVV10": -0.65, "r²SCAN": -0.59, "PBEsol": -0.64, "LDA": -0.7, "HSE06": -0.62}, "thickness_coupling_kt2_percent": {"r²SCAN+rVV10": 1.7, "r²SCAN": 1.4, "PBEsol": 1.6, "LDA": 1.8, "HSE06": 1.6}, "C33_GPa": {"r²SCAN+rVV10": 380, "r²SCAN": 375, "PBEsol": 360, "LDA": 385, "HSE06": 377}, "C11_GPa": {"r²SCAN+rVV10": 350, "r²SCAN": 347, "PBEsol": 331, "LDA": 351, "HSE06": 353}, "C12_GPa": {"r²SCAN+rVV10": 130, "r²SCAN": 126, "PBEsol": 122, "LDA": 132, "HSE06": 127}, "C13_GPa": {"r²SCAN+rVV10": 97, "r²SCAN": 93, "PBEsol": 91, "LDA": 99, "HSE06": 96}, "C44_GPa": {"r²SCAN+rVV10": 93, "r²SCAN": 94, "PBEsol": 87, "LDA": 92, "HSE06": 96}, "sound_speed_along_c_km_per_s": {"r²SCAN+rVV10": 7.97, "r²SCAN": 7.93, "PBEsol": 7.77, "LDA": 7.94, "HSE06": 7.95}, "gap_eV": {"r²SCAN+rVV10": 1.79, "r²SCAN": 1.79, "PBEsol": 1.35, "LDA": 1.5, "HSE06": 2.64}, "lattice_constants_A": {"r²SCAN+rVV10": [3.177, 5.167], "r²SCAN": [3.184, 5.178], "PBEsol": [3.182, 5.178], "LDA": [3.152, 5.133], "HSE06": [3.184, 5.168]}, "what_explains_them_in_r²SCAN+rVV10": {"c_over_a": 1.626, "mean_u": 0.3772, "least_and_most_buckling_of_a_column_A": [0.55, 0.73], "volume_per_cation_site_A3": 22.58, "density_g_per_cm3": 6.084, "by_element": {"Ga": {"coordination": 4.0, "bond_A": 1.946, "bader_charge_e": 1.66, "born_charge_11_33_e": [2.64, 2.79], "shift_against_N_pm_per_MV_per_cm": 0.24, "shift_against_N_pm_per_percent_of_strain": 0.84}, "Be": {"coordination": 4.0, "bond_A": 1.824, "bader_charge_e": 1.73, "born_charge_11_33_e": [1.87, 1.96], "shift_against_N_pm_per_MV_per_cm": 0.27, "shift_against_N_pm_per_percent_of_strain": -0.16}, "Sn": {"coordination": 4.0, "bond_A": 2.04, "bader_charge_e": 2.04, "born_charge_11_33_e": [3.29, 3.35], "shift_against_N_pm_per_MV_per_cm": 0.3, "shift_against_N_pm_per_percent_of_strain": 1.35}, "N": {"coordination": 3.9, "bond_A": 1.941, "bader_charge_e": -1.7, "born_charge_11_33_e": [-2.63, -2.76]}}, "effective_polar_frequency_11_33_per_cm": [542, 517], "ions'_part_of_the_permittivity_33": {"linear": 5.57, "between fields of ±1 MV/cm": 5.57}, "with_the_ions_clamped": {"e33_C_per_m2": -0.81, "C33_GPa": 455}, "ions'_part_of_e33_C_per_m2": {"linear": 1.63, "between strains of ±0.5%": 1.63}}}}, "changes": {"from": "GaN, stress-free", "the wurtzite phase's static permittivity along c": {"r²SCAN+rVV10": 0.82, "r²SCAN": 0.83, "PBEsol": 0.92, "LDA": 0.89, "HSE06": 0.76, "methods_agree_on_the_sign": "yes"}, "the wurtzite phase's e33, in C/m²": {"r²SCAN+rVV10": 0.03, "r²SCAN": 0.01, "PBEsol": 0.03, "LDA": 0.04, "HSE06": 0.01, "methods_agree_on_the_sign": "too close to tell"}, "the wurtzite phase's d33 with its plane clamped, in pm/V": {"r²SCAN+rVV10": 0.19, "r²SCAN": 0.16, "PBEsol": 0.21, "LDA": 0.24, "HSE06": 0.15, "methods_agree_on_the_sign": "yes"}, "the wurtzite phase's thickness coupling kt², in %": {"r²SCAN+rVV10": 0.1, "r²SCAN": 0.0, "PBEsol": 0.1, "LDA": 0.1, "HSE06": 0.0, "methods_agree_on_the_sign": "too close to tell"}, "the wurtzite phase's C33, in GPa": {"r²SCAN+rVV10": -24, "r²SCAN": -24, "PBEsol": -22, "LDA": -24, "HSE06": -24, "methods_agree_on_the_sign": "yes"}}, "r²SCAN+rVV10_structure_of_the_wurtzite_phase": {"cell_A": [[9.531, 0.0, 0.0], [0.0, 11.006, 0.0], [0.0, 0.0, 10.334]], "fractional_positions": {"Ga": "0.9974 0.9983 0.9967; 0.1680 0.2475 0.9985; 0.0032 0.1616 0.2505; 0.1690 0.4114 0.2477; 0.0032 0.9981 0.5011; 0.1691 0.2411 0.5016; 0.0019 0.1647 0.7497; 0.1702 0.4168 0.7540; 0.0010 0.5018 0.9944; 0.1678 0.7527 0.9878; 0.0018 0.6723 0.2532; 0.1682 0.9233 0.2557; 0.0009 0.5019 0.5065; 0.1674 0.7594 0.5100; 0.0042 0.6688 0.7494; 0.1741 0.9169 0.7451; 0.3380 0.0008 0.9967; 0.5020 0.2458 0.9934; 0.3337 0.1635 0.2549; 0.4967 0.4069 0.2476; 0.4994 0.2418 0.5064; 0.3367 0.1667 0.7452; 0.3385 0.4995 0.9827; 0.4993 0.7581 0.9835; 0.4995 0.9279 0.2521; 0.4958 0.7628 0.5134; 0.4964 0.9198 0.7498; 0.8297 0.2411 0.9925; 0.6632 0.1587 0.2460; 0.6624 0.9995 0.4999; 0.8323 0.2437 0.5056; 0.6611 0.1664 0.7536; 0.8297 0.4150 0.7514; 0.6618 0.4972 0.9854; 0.8321 0.7564 0.9921; 0.8315 0.9238 0.2467; 0.6649 0.4969 0.5140; 0.8355 0.7542 0.5067; 0.6591 0.6643 0.7497; 0.8293 0.9198 0.7543", "Be": "0.3340 0.0018 0.5027; 0.5011 0.4140 0.7562; 0.3354 0.6679 0.7560; 0.6650 0.0000 0.9972", "Sn": "0.3287 0.6677 0.2438; 0.3371 0.4981 0.5176; 0.8356 0.4115 0.2492; 0.6669 0.6715 0.2520", "N": "0.0016 0.9991 0.1871; 0.1667 0.2478 0.1887; 0.9989 0.1659 0.4381; 0.1628 0.4132 0.4372; 0.9999 0.9977 0.6888; 0.1666 0.2515 0.6882; 0.0015 0.1657 0.9377; 0.1659 0.4157 0.9411; 0.0079 0.5056 0.1870; 0.1583 0.7580 0.1820; 0.0020 0.6683 0.4410; 0.1762 0.9223 0.4428; 0.9999 0.4994 0.6921; 0.1776 0.7445 0.6947; 0.9984 0.6682 0.9379; 0.1678 0.9193 0.9352; 0.3317 0.0011 0.1856; 0.4992 0.2458 0.1855; 0.3344 0.1577 0.4421; 0.5068 0.4120 0.4351; 0.3347 0.0024 0.6762; 0.5002 0.2607 0.6922; 0.3324 0.1665 0.9354; 0.5010 0.4116 0.9282; 0.3347 0.4922 0.1816; 0.4985 0.7607 0.1795; 0.3340 0.6723 0.4422; 0.4908 0.9226 0.4401; 0.3429 0.5045 0.7117; 0.4889 0.7471 0.6972; 0.3341 0.6683 0.9326; 0.5095 0.9251 0.9384; 0.6656 0.9978 0.1773; 0.8340 0.2393 0.1842; 0.6674 0.1663 0.4355; 0.8331 0.4165 0.4477; 0.6653 0.0008 0.6858; 0.8328 0.2480 0.6916; 0.6655 0.1549 0.9412; 0.8341 0.4138 0.9424; 0.6586 0.4967 0.1814; 0.8408 0.7544 0.1846; 0.6635 0.6668 0.4505; 0.8326 0.9167 0.4362; 0.6569 0.4942 0.6977; 0.8315 0.7497 0.6924; 0.6667 0.6667 0.9403; 0.8235 0.9231 0.9420"}}, "run_times": ["one phase's search with PET-MAD, and its r²SCAN+rVV10 relaxations in our DFT code, 2 runs (96 atoms): 139 to 189 s each on 8 vCPUs (Intel Xeon).", "r²SCAN+rVV10 relaxations and responses to fields and strains, for 1 phase, in our DFT code (96 atoms): 5,696 s on 16 vCPUs (Intel Xeon).", "the phases relaxed again in r²SCAN, in our DFT code, with steps from PET-MAD (96 atoms): 45 s on 8 vCPUs (AMD EPYC).", "r²SCAN relaxations and responses to fields and strains, for 1 phase, in our DFT code (96 atoms): 3,089 s on 16 vCPUs (AMD EPYC).", "the phases relaxed again in PBEsol, in our DFT code, with steps from PET-MAD (96 atoms): 40 s on 8 vCPUs (AMD EPYC).", "PBEsol relaxations and responses to fields and strains, for 1 phase, in our DFT code (96 atoms): 3,914 s on 16 vCPUs (AMD EPYC 9755).", "the phases relaxed again in LDA, in our DFT code, with steps from PET-MAD (96 atoms): 94 s on 8 vCPUs (Intel Xeon).", "LDA relaxations and responses to fields and strains, for 1 phase, in our DFT code (96 atoms): 3,728 s on 16 vCPUs (Intel Xeon 6975P-C).", "HSE06 relaxations and responses to fields and strains, for 1 phase, in our DFT code (96 atoms): 14,723 s on 16 vCPUs (Intel Xeon)."]}